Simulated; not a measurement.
{"formula": "Rb2NaCoF6", "space_group": "Immm", "property": "quasiparticle band gap", "method": {"name": "G₀W₀ from r²SCAN, without phonons or spin–orbit coupling, but for the values that name the coupling", "program": "VASP 6.6.1", "known_error": "In our tests on 16 magnetic insulators of 3d metals, G₀W₀ from r²SCAN missed the measured gap, mostly an optical one, by 0.35 eV on average and by 1.1 at worst, and was usually too narrow."}, "notes": ["The d orbitals of Co are filled as in the ground state, but neither r²SCAN nor G₀W₀ has a U.", "Whether the gap is direct is judged in the zone of the magnetic cell, which is twice as large as the crystal's primitive cell and folds its bands.", "Excitations within a partly filled d shell can absorb light far below this gap.", "VASP gives the quasiparticle levels, in the ground state's magnetic order, and our own scripts extrapolate them in k-points and basis and interpolate them between k-points.", "The remaining notes are on the crystal's structure and ground state.", "r²SCAN+U can choose the wrong magnetic order, or give one to a crystal that really has none.", "With a U, an order of the d orbitals can distort a crystal far more than it really does."], "caution": "Some of these results are doubtful; see the notes after them.", "values": {"band_gap_eV": 4.22, "gap_type": "direct, or nearly so", "least_direct_gap_eV": 4.22, "numerical_error_eV": 0.32, "band_gap_with_spin_orbit_eV": 4.21, "band_gap_in_r²SCAN_eV": 1.09, "quasiparticle_weight_at_valence_top": 0.7, "quasiparticle_weight_at_conduction_bottom": 0.7}, "structure": {"cell": {"a": 5.897, "b": 5.955, "c": 8.448}, "sites": [["Rb", "4i", 0, 0, 0.2508], ["Na", "2b", 0, 0.5, 0.5], ["Co", "2d", 0.5, 0, 0.5], ["F", "4j", 0.5, 0, 0.269], ["F", "8n", 0.2262, 0.2697, 0]], "relaxed_in": "r²SCAN+U (U = 2.3 eV on Co)", "starting_structure": "a calculated one from the Materials Project"}, "ground_state": {"method": "r²SCAN+U", "program": "our DFT code", "energy_above_hull_meV_per_atom": 0, "band_gap_eV": 2.48, "magnetic_order": "antiferromagnetic"}, "notes_on_the_results": {"notes": ["Other k-points, in another valley or along a flat band, lie so near an edge in energy that whether the gap is direct is too close to tell.", "By their charge within the atoms' spheres, the states at the top are 75% Co d and 18% F p, and those at the bottom 81% Co d and 12% F p. In these runs r²SCAN's own gap is 1.09 eV. The electrons' permittivity ε∞, in the RPA on r²SCAN's orbitals, is 2.2 on the finest mesh. The quasiparticles' weights Z are 0.70 at the top and 0.70 at the bottom.", "Convergence: meshes of 2, 8 and 18 k-points, with the screening and the empty bands cut off at 100 eV, put the two edge states 4.60 eV apart. Extrapolating the mesh changes that by 0.00 eV, and extrapolating the basis by −0.38 eV. These steps are numerical, and only their sum is G₀W₀'s gap. The basis's effect was found on a coarse mesh, in the chemical cell with parallel spins, with cutoffs of up to 370 eV, and carried to these states by a fit on their orbitals. The gap's numerical error is about ±0.32 eV, mostly from the basis.", "With spin–orbit coupling and the spins along c, the gap is 4.21 eV. The shifts are those of like states in self-consistent r²SCAN+U, at the edges' k-points and others near them in energy. That run has a U of 4 eV, starts from the collinear filling of the d orbitals, and tries no other.", "The remaining notes are on the crystal's structure and ground state.", "The crystal's structure is within 0.1 Å of space group Fm-3m.", "The crystal's relaxation began in space group Fm-3m with 10 atoms in the primitive cell, and didn't keep that symmetry."]}, "run_times": {"this_property": ["Our DFT code, r²SCAN+U single point with band energies (20 atoms, 150 k-points, bands at 6 k-points, spin-polarised): 10 s on 16 vCPUs (AMD EPYC)."]}}